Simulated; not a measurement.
{"formula": "KLiNpTe3", "space_group": "P2_1/m", "property": "magnetic ordering temperature, exchange couplings and magnons", "method": {"name": "r²SCAN linear response, with a classical Monte Carlo", "program": "The DFT code and UppASD 6.0.2", "known_error": "Our tests had too few crystals with such spins to give its error."}, "notes": ["These values belong to the calculated collinear order, which may well not be the real one, and another order would have others.", "The spins are turned slightly, with all the electrons free to relax, and the energy is mapped on E = −Σ J e·e over pairs of unit vectors, so a positive J favours parallel spins.", "The response is on a k-mesh of 36 points, with 252 empty bands and a smearing of 0.05 eV.", "The Curie–Weiss temperature is much rougher than an ordering temperature, and can have the wrong sign where couplings compete.", "With the same couplings, quantum spins S would have mean-field and Curie–Weiss temperatures (S + 1)/S times as large as these classical ones.", "The remaining notes are on the crystal's structure and ground state.", "A partly filled 5f shell has several states in r²SCAN, and a calculation can end in one that is up to 0.1 eV per atom above the lowest, with another gap and another ranking of the magnetic orders.", "The ground state's moments on neptunium are the spins alone, without the orbital moments that spin–orbit coupling brings. The real moments on neptunium, and their order, may be quite different, or they may vanish.", "With moments on an open 5f shell, the gap in r²SCAN+rVV10 was typically one to two thirds of HSE06's in our tests, both without spin–orbit coupling, which may narrow them.", "r²SCAN+rVV10 can choose the wrong magnetic order, or give one to a crystal that really has none."], "caution": "Some of these results are doubtful; see the notes after them.", "values": {"neel_temperature_K": null}, "structure": {"cell": {"a": 9.401, "b": 4.513, "c": 10.013, "beta": 105.47}, "sites": [["K", "2e", 0.2023, 0.25, 0.2528], ["Li", "2e", 0.0808, 0.25, 0.5912], ["Np", "2e", 0.6801, 0.25, 0.156], ["Te", "2e", 0.1109, 0.25, 0.8729], ["Te", "2e", 0.5443, 0.25, 0.8376], ["Te", "2e", 0.7773, 0.25, 0.4642]], "relaxed_in": "r²SCAN+rVV10", "starting_structure": "a calculated one from the Alexandria database"}, "ground_state": {"method": "r²SCAN+rVV10", "program": "dft", "energy_above_hull_meV_per_atom": 45, "magnetic_order": "antiferromagnetic"}, "notes_on_the_results": {"notes": ["Because of the f moments of Np, none of the figures below is given as a value.", "In this calculation it is an insulator. Its spins are Np 3.05 μB, with what they induce around them. Spin–orbit coupling is left out, and the functional describes the f moments of Np badly, so what follows may be far from the truth.", "The chief couplings in meV, each with the first atom's number of such neighbours and how their spins lie: Np–Np +0.87 (2 at 4.51 Å, opposed), +2.58 (1 at 4.55 Å, parallel), +1.62 (1 at 4.55 Å, opposed), −0.32 (2 at 8.16 Å, half opposed), −0.30 (2 at 8.74 Å, half opposed), −0.59 (2 at 9.03 Å, parallel), −0.51 (2 at 10.09 Å, half opposed).", "All of one atom's couplings add up to: Np −1.52 meV. In such a sum each counts as positive where it favours this order. The model fades them out between 7 and 14 Å, and each sum is of the faded ones, though the chief couplings are given whole. Pairs that the crystal's symmetry relates have different couplings in this order, which no Heisenberg model on a rigid lattice would give. The couplings are therefore averaged, and then add up to: Np −2.76 meV. In the model, parallel spins lie 2.7 meV per spin below this order, with the structure held.", "Cooled in UppASD, the model ends in a spiral or canted state, 4.4 meV per spin below this order. In that state the Np–Np pairs at 4.51 Å that are opposed in this order have a mean cosine of +1.00, and the Np–Np pairs at 4.55 Å that are opposed in this order have a mean cosine of +0.99. That is for the averaged couplings. With those that were calculated, a small turn lowers this order's energy markedly, so a canted state or another order may lie lower.", "In a classical Monte Carlo (UppASD) the cooled state orders at 8.4 K, against 23 K in mean field. That state isn't the collinear order that was calculated. Couplings from small turns may not hold so far from the calculated order, so they suggest only that turning some spins would lower it. The Curie–Weiss temperature is +11 K for these classical spins.", "In our tests this response put near neighbours' couplings up to about 4 meV too far in favour of the order that it started from. With couplings as weak as these, that can decide whether the order is stable, and raise its temperature and its magnons' energies and speeds.", "The remaining notes are on the crystal's structure and ground state.", "The ground state's band edges weren't searched for again with spin–orbit coupling, so its gap with that may be too wide."]}, "run_times": {"this_property": ["r²SCAN single point (24 atoms, 3×3×3 k-mesh, spin-polarised, light settings): 2.5 min on 16 vCPUs (AMD EPYC).", "r²SCAN single point with exchange couplings (24 atoms, 36 k-points, spin-polarised): 26 min on 32 vCPUs (Intel Xeon).", "UppASD, classical Heisenberg Monte Carlo temperature scan with the model's ground state (4 spins and 116 couplings per cell, supercells of some thousands of spins): 40 s on 16 vCPUs (Intel Xeon).", "Together these used 15 vCPU-hours."]}}